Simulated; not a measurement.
{"formula": "Ca3Fe4Si4", "space_group": "I-43m", "property": "Bader charges", "method": {"name": "r²SCAN, with Bader's analysis of the density", "program": "our DFT code", "known_error": "In our tests on over 100 crystals, our DFT code's and VASP's mean charges of an element differed by 0.01 e in the median, and by about 0.3 e at most, in perchlorates, where our DFT code's match a calculation with all the electrons."}, "notes": ["A Bader charge is not an oxidation state: in a salt it's usually smaller, and in an alloy it also counts how the atoms share the space.", "Our own script averages the atoms' charges, and gives any maximum of the density on a bond between two like atoms of a non-metal or metalloid to those atoms.", "Electrons between the atoms, as in an electride, count as an atom's unless the density has a maximum there.", "The remaining notes are on the crystal's structure and ground state.", "r²SCAN puts the magnetic metals Cr, Fe and Co too low in energy beside many of their compounds, so one that has been made can seem unstable, most of all where that element is among its competing phases.", "r²SCAN can give a metal moments that are too large, or that the real one lacks, and can choose the wrong order."], "values": {"mean_charges_e": {"Ca": 1.37, "Fe": -0.1, "Si": -0.93}, "mean_basin_volumes_Å3": {"Ca": 13.9, "Fe": 14.3, "Si": 24.5}}, "structure": {"cell": {"a": 7.326}, "sites": [["Ca", "6b", 0, 0.5, 0.5], ["Fe", "8c", 0.122, 0.122, 0.122], ["Si", "8c", 0.3058, 0.3058, 0.3058]], "relaxed_in": "r²SCAN", "starting_structure": "a calculated one from the Alexandria database"}, "ground_state": {"method": "r²SCAN", "program": "our DFT code", "energy_above_hull_meV_per_atom": 84, "magnetic_order": "antiferromagnetic"}, "run_times": {"this_property": ["Our DFT code, r²SCAN single point with Bader charges (22 atoms, 256 k-points, spin-polarised): 31 s on 16 vCPUs (AMD EPYC)."]}}